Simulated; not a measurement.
{"formula": "AgBr4Cl", "space_group": "P-1", "property": "relaxed structure and formation energy", "method": {"name": "r²SCAN+rVV10", "program": "dft"}, "notes": ["The hull is built from a list of measured and predicted phases of these elements, in the same method. Most of those were relaxed by a learned potential and then loosely by DFT, which in a few left the potential's cell as it was.", "In our tests the cohesive energies of 22 transition metals missed by 0.4 eV per atom on average, and a compound carries its elements' errors in proportion.", "A label such as Br1 counts that element's sites, in the structure's order.", "The formation energy is relative to fcc Ag, solid Br₂ and Cl₂ molecules.", "r²SCAN+rVV10 puts Cu's and Ag's filled d levels too high, so such a compound's gap is typically 1 to 2 eV too narrow, and can close."], "caution": "Some of these results are doubtful; see the notes after them.", "values": {"formation_energy_eV_per_atom": -0.161, "energy_above_hull_meV_per_atom": 70, "cohesive_energy_eV_per_atom": 1.9, "band_gap_eV": 1.34, "gap_is_direct": false, "least_direct_gap_eV": 1.42, "density_g_per_cm3": 4.39, "volume_Å3_per_atom": 29.18, "magnetic_order": "none", "dimensions_of_bonding": 3, "is_polar": false, "nearest_neighbours_Å": {"Br–Cl": 2.32, "Br–Br": 2.39, "Ag–Br": 2.78}, "neighbours": {"Ag": "6 Br at 2.78 to 2.95 Å", "Br1": "1 Br at 2.39 Å and 1 Ag at 2.78 Å (Br–Br–Ag 116°)", "Br2": "1 Br at 2.39 Å, 1 Cl at 2.75 Å and 1 Ag at 2.82 Å", "Br3": "1 Br at 2.68 Å and 3 Ag (1 at 2.78, 1 at 2.85 and 1 at 2.95 Å)", "Br4": "1 Cl at 2.32 Å, 1 Br at 2.68 Å and 1 Ag at 2.91 Å", "Cl": "2 Br at 2.32 and 2.75 Å (95° apart)"}, "lowest_mixture_of_other_formulas": [{"formula": "Br2", "share_of_atoms": 0.611}, {"formula": "Ag3Cl4", "space_group": "P-1", "share_of_atoms": 0.194, "formation_energy_eV_per_atom": -0.66, "structure_is_by_analogy": true}, {"formula": "Ag3Br2Cl2", "space_group": "P-1", "share_of_atoms": 0.194, "formation_energy_eV_per_atom": -0.531, "structure_is_from": "OQMD"}], "energy_above_that_mixture_meV_per_atom": 70}, "structure": {"cell": {"a": 5.557, "b": 8.069, "c": 8.274, "alpha": 103.3, "beta": 93.48, "gamma": 102.48}, "sites": [["Ag", "2i", 0.2027, 0.3242, 0.0592], ["Br", "2i", 0.1575, 0.051, 0.7768], ["Br", "2i", 0.2441, 0.1413, 0.3077], ["Br", "2i", 0.297, 0.6769, 0.9957], ["Br", "2i", 0.2901, 0.6544, 0.3134], ["Cl", "2i", 0.2974, 0.6329, 0.5884]], "relaxed_in": "r²SCAN+rVV10", "before_relaxation": {"source": "a calculated one from the Alexandria database", "space_group": "P-1", "cell": {"a": 6.372, "b": 8.607, "c": 9.214, "alpha": 110.67, "beta": 104.89, "gamma": 99.28}, "sites": [["Ag", "2i", 0.121, 0.3067, 0.1094], ["Br", "2i", 0.1866, 0.08, 0.842], ["Br", "2i", 0.1982, 0.1195, 0.3], ["Br", "2i", 0.302, 0.6558, 0.983], ["Br", "2i", 0.3358, 0.6582, 0.2676], ["Cl", "2i", 0.3756, 0.6825, 0.5457]]}}, "notes_on_the_results": {"notes": ["DFT reaches this structure both by itself and after a learned potential has taken the relaxation's first steps. No distortion of lower symmetry was looked for, except any that an order of spins or orbitals brings, so the crystal may be unstable against one.", "The crystal's relaxation moved far from the starting structure.", "The crystal's strongest bonds, judged by their lengths, formed layers before its relaxation, and now form a three-dimensional network. A bond that joins them, Ag–Br, has shortened from 3.97 to 2.85 Å.", "Another structure of this formula, one from Alexandria in space group P-1 too, lies 4 meV per atom below the crystal, which counts as a tie, and has nearly the same volume.", "No moments survive from a start with parallel spins.", "The band gap is indirect, from the zone-boundary point k = (0.5, 0, 0) to a point near k = (0.18, 0.01, −0.5). The least direct gap lies at the zone-boundary point k = (0.5, 0, −0.5). Here k is in the reciprocal axes of the conventional cell."], "on_the_method": {"known_error": "On compounds with a large volume per atom in our tests, it missed measured formation enthalpies by 0.06 eV per atom and volumes by 1.7% on average. Its competing phases and elements may have used any of our builds. Put on one zero, their energies agreed within 0.13 meV per atom in nine of ten, but about one magnetic run in fifty ended in another state."}}, "run_times": {"relaxation_and_ground_state": ["The learned potential PET-MAD, first guess at the structure, which DFT may not use (12 atoms): 18 s on 4 vCPUs (AMD EPYC).", "r²SCAN+rVV10 single point, 2 runs (12 atoms, 36 k-points, spin-polarised): 7 to 11 s each on 16 vCPUs (Intel Xeon).", "r²SCAN+rVV10 relaxation, 4 runs (12 atoms): from 7 s (20 k-points, 5 steps) to 48 s (36 k-points, 13 steps) on 16 vCPUs (Intel Xeon), summing to 99 s.", "r²SCAN+rVV10 single point with band energies, 4 runs (12 atoms, 36 k-points): from 3 s (bands at 15 k-points) to 10 s (bands at 45 k-points) on 16 vCPUs, summing to 27 s.", "Together these used 40 vCPU-minutes."]}}